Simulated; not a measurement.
{"formula": "ZnSnO3", "space_group": "R-3c", "property": "Seebeck coefficient against doping and temperature", "of": {"carriers": "electrons"}, "method": {"name": "Boltzmann equation at a constant relaxation time, on HSE06's bands with spin–orbit coupling, as our own script fitted them to its levels and r²SCAN's", "program": "The DFT code and BoltzTraP2 26.3.1", "known_error": "In our only tests with gaps over 1 eV in r²SCAN, on three oxides and TiCoSb, whose gaps reach 2.2 eV, it fell short of all 14 measured coefficients, typically by a third."}, "notes": ["BoltzTraP2 interpolated the bands from 110 k-points that symmetry leaves distinct, and misses further points near the edges by about 1 meV.", "Each mass is that of one parabolic band with as many electrons and the same conductivity or Seebeck coefficient.", "The values without an axis are for grains of all orientations side by side.", "While one sign of carrier conducts, the coefficient depends on how the relaxation time changes with energy, and not on its length. The second set of values has scattering in proportion to the density of states, which in doped crystals missed measurements by more, nearly always falling short, and sometimes had the wrong sign.", "The highest power factor is sought among the dopings of 10¹⁷ to 10²¹ per cm³ that give the coefficient the carriers' own sign, and leave the Fermi level within 0.5 eV of the gap.", "Doping only moves the Fermi level in the static crystal's bands, which is crude at 10²¹ per cm³. Phonon drag and polarons are left out, and whether the crystal can be so doped or so heated isn't calculated.", "The remaining notes are on the crystal's structure and ground state.", "The gap of an oxide of Zn, Cd, In or tetravalent Sn in r²SCAN is often half the real one."], "caution": "Some of these results are doubtful; see the notes after them.", "structure": {"cell": {"a": 5.306, "c": 14.04}, "sites": [["Zn", "6a", 0, 0, 0.25], ["Sn", "6b", 0, 0, 0], ["O", "18e", 0.3611, 0, 0.25]], "relaxed_in": "r²SCAN", "starting_structure": "a calculated one from the Open Quantum Materials Database"}, "values": {"net_doping_per_cm3": [1e+18, 1e+19, 1e+20, 1e+21], "seebeck_coefficient_microvolt_per_K": {"300 K": [-306, -130, -34, null], "600 K": [-395, -205, -66, null], "900 K": [-449, -255, -96, null]}, "seebeck_coefficient_with_scattering_by_density_of_states_microvolt_per_K": {"300 K": [-258, -94, -18, null], "600 K": [-346, -161, -38, null], "900 K": [-398, -206, -58, null]}, "seebeck_coefficient_by_axis_microvolt_per_K": {"a": {"300 K": [-306, -130, -34, null], "600 K": [-395, -206, -66, null], "900 K": [-449, -255, -96, null]}, "c": {"300 K": [-306, -129, -34, null], "600 K": [-395, -205, -66, null], "900 K": [-449, -255, -96, null]}}, "conductivity_over_relaxation_time_1e18_per_ohm_m_s": {"300 K": [0.12, 1.2, 11, null], "600 K": [0.12, 1.1, 10, null], "900 K": [0.11, 1.1, 10, null]}, "conductivity_over_relaxation_time_by_axis_1e18_per_ohm_m_s": {"a": {"300 K": [0.12, 1.2, 11, null], "600 K": [0.12, 1.2, 11, null], "900 K": [0.12, 1.1, 11, null]}, "c": {"300 K": [0.11, 1.1, 10, null], "600 K": [0.11, 1.1, 9.9, null], "900 K": [0.11, 1.1, 9.7, null]}}, "fermi_level_above_the_conduction_band_bottom_eV": {"300 K": [-0.02, 0.06, 0.32, null], "600 K": [-0.11, 0.03, 0.31, null], "900 K": [-0.21, -0.02, 0.3, null]}, "conductivity_mass_in_electron_masses": {"300 K": [0.23, 0.24, 0.27, null], "600 K": [0.24, 0.25, 0.27, null], "900 K": [0.25, 0.25, 0.27, null]}, "seebeck_mass_in_electron_masses": {"300 K": [0.23, 0.23, 0.24, null], "600 K": [0.23, 0.23, 0.24, null], "900 K": [0.24, 0.24, 0.25, null]}, "highest_power_factor_over_relaxation_time_1e10_W_per_m_K2_s": {"300 K": 2.0, "600 K": 5.5, "900 K": 9.9}, "doping_at_that_power_factor_per_cm3": {"300 K": 1e+19, "600 K": 3e+19, "900 K": 5e+19}, "seebeck_coefficient_at_that_power_factor_microvolt_per_K": {"300 K": -130, "600 K": -132, "900 K": -134}, "gap_of_these_bands_eV": 3.15}, "ground_state": {"method": "r²SCAN", "program": "dft", "energy_above_hull_meV_per_atom": 50, "magnetic_order": "none"}, "notes_on_the_results": {"notes": ["The bands are r²SCAN's, corrected by a fit to HSE06's own levels at 42 k-points. Near the edges the fit misses a point that is left out of it by about 7 meV, on average.", "The bands have a gap of 3.15 eV, against a gap of 2.00 eV in r²SCAN with spin–orbit coupling.", "Within 0.3 eV of their bottom, the conduction bands have minima at Γ (one valley). Near the valence band's top the fit misses one of HSE06's own levels by 48 meV.", "A null Seebeck coefficient at one doping is where the Fermi level would lie over 0.5 eV beyond the gap, which wasn't calculated.", "The remaining notes are on the crystal's structure and ground state.", "Another structure of this formula, one from the Materials Project in space group R3c, lies 18 meV per atom below the crystal."]}, "run_times": {"this_property": ["r²SCAN+SOC single point with band energies, 3 runs (10 atoms, 108 k-points): from 7 s (bands at 44 k-points) to 13 s (bands at 72 k-points) on 16 vCPUs (Intel Xeon), summing to 29 s.", "r²SCAN+SOC single point with band energies, 2 runs (10 atoms, 108 k-points): 9 s (bands at 10 k-points) and 15 s (bands at 5 k-points) on 4 vCPUs (Intel Xeon).", "Gaussian-process model of a hybrid's correction to the bands, 3 runs: 1 to 2 s each on 4 vCPUs (Intel Xeon), summing to 4 s.", "HSE06+SOC single point with band energies, 2 runs (10 atoms, 50 k-points, light settings): 1.8 min (bands at 14 k-points) and 2.5 min (bands at 18 k-points) on 16 vCPUs (Intel Xeon).", "BoltzTraP2, band interpolation and Boltzmann transport (10 atoms, 10 bands, 110 irreducible k-points): 8 s on 4 vCPUs (Intel Xeon).", "BoltzTraP2, band interpolation and search for valleys (10 atoms, 10 bands, 110 irreducible k-points): 3 s on 4 vCPUs (Intel Xeon).", "Together these used 79 vCPU-minutes."]}}